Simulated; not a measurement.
{"formula": "NiMn2Se5", "space_group": "Cmcm", "property": "magnetic ground state among collinear orders", "method": {"name": "r²SCAN+rVV10", "program": "dft", "known_error": "On metals of V to Ni other than oxides and halides in our tests, it told rightly whether a magnet has a net moment or is an antiferromagnet in 82 of 96, made strong magnets' net moments 14% too large on average, and gave moments to 13 of 22 that have no magnetic order. Its competing phases and elements may have used any of our builds. Put on one zero, their energies agreed within 0.13 meV per atom in nine of ten, but about one magnetic run in fifty ended in another state."}, "notes": ["The moments are spins alone, and a site's is that within a sphere whose radius is about 0.4 of its atom's shortest bond.", "A label such as Se1 counts that element's sites, in the structure's order.", "Plain r²SCAN's moments in the antiferromagnetic metals that we tested were about right where the measured ones are large, but 1 to 2 μB too high where those are about 2 μB or less. Plain r²SCAN also gives moments, small or large, to many metals that have no magnetic order.", "Without a U, r²SCAN+rVV10 can turn an insulating sulfide or selenide with moments into a metal, as r²SCAN did GaV₄S₈ in our tests, though most such metals had no gap in HSE06 either."], "caution": "Some of these results are doubtful; see the notes after them.", "values": {"magnetic_order": "antiferromagnetic", "kind_of_order_is_decided_in_this_method": false, "net_moment_μB_per_formula_unit": 0.0, "site_moments_μB": {"Ni": [0.72, -0.72], "Mn": [3.26, -3.26], "Se1": [0.12, -0.12], "Se2": [0.14, -0.14], "Se3": [0.18, -0.18]}, "list_of_orders": [{"order": "parallel spins on Mn with Ni opposed", "energy_meV_per_magnetic_atom": 0}, {"order": "the ground state's order (spins opposed in none of the Mn–Mn pairs at 3.50 Å, none at 3.63 Å, none at 4.64 Å, none at 6.14 Å and all at 6.16 Å)", "energy_meV_per_magnetic_atom": 0.8}, {"order": "spins opposed in none of the Mn–Mn pairs at 3.50 Å, all at 3.63 Å, none at 4.64 Å, all at 6.14 Å and all at 6.16 Å", "energy_meV_per_magnetic_atom": 14.7}, {"order": "spins opposed in none of the Mn–Mn pairs at 3.50 Å, all at 3.63 Å, none at 4.64 Å, all at 6.14 Å and none at 6.16 Å", "energy_meV_per_magnetic_atom": 16.0}, {"order": "spins opposed in all of the Mn–Mn pairs at 3.50 Å, half at 3.63 Å, all at 4.64 Å, half at 6.14 Å and half at 6.16 Å (0.3 μB on Ni)", "energy_meV_per_magnetic_atom": 88}]}, "structure": {"cell": {"a": 3.517, "b": 12.246, "c": 15.463}, "sites": [["Ni", "4c", 0, 0.195, 0.25], ["Mn", "8f", 0, 0.2822, 0.5996], ["Se", "4c", 0, 0.8174, 0.25], ["Se", "8f", 0, 0.083, 0.1341], ["Se", "8f", 0, 0.3486, 0.0526]], "relaxed_in": "r²SCAN+rVV10", "starting_structure": "a calculated one from the Open Quantum Materials Database"}, "ground_state": {"method": "r²SCAN+rVV10", "program": "dft", "energy_above_hull_meV_per_atom": 85}, "notes_on_the_results": {"notes": ["By their coarse meshes of k-points, the list's energies can be several meV off.", "The magnetic order is undecided, since the lowest states are too close to rank with confidence. One of them has a net moment of 4.7 μB per formula unit, and the values are for another. Spins are opposed in all of the Mn–Ni pairs at 2.93 Å and in none of the Mn–Mn pairs at 3.52 Å.", "This is the lowest state found from 21 collinear starts. The list's distances and energies, per Ni or Mn atom, are from rougher runs with fewer k-points, on the structure relaxed from parallel spins. With the two compared states relaxed and with the full k-points, this state lies 0.6 meV per Ni or Mn atom below the state whose large Mn spins are parallel. The list leaves out further states, from +46 up."]}}